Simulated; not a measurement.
{"formula": "Cs(C2HO4)(C2H2O4)·2H2O", "space_group": "P-1", "property": "spin–orbit splittings at the band edges", "method": {"name": "r²SCAN with spin–orbit coupling", "program": "dft", "known_error": "In our tests on 11 semiconductors with no atom heavier than tellurium, r²SCAN's split-off energies were typically 5% under the measured ones (in Carrier and Wei, arXiv:cond-mat/0403409), while its gaps are usually too narrow, and its spin splittings have had only one test against measurement (Sakano et al., arXiv:1205.3005)."}, "notes": ["The bands, and so the gap, were made self-consistent with spin–orbit coupling, with no atom moved.", "The crystal has an inversion, which with time reversal keeps every level twofold, so no band's spins are split.", "Coordinates of k are in the reciprocal axes of the conventional cell.", "The remaining notes are on the crystal's structure and ground state.", "The gap in r²SCAN+rVV10 is typically 20 to 30% too narrow, by our tests."], "caution": "The crystal's structure or ground state is in some doubt; see the notes after the results.", "structure": {"cell": {"a": 5.985, "b": 7.366, "c": 10.593, "alpha": 95.98, "beta": 99.09, "gamma": 92.56}, "sites": [["Cs", "2i", 0.1682, 0.1547, 0.2831], ["H", "2i", 0.0787, 0.3109, 0.9206], ["H", "2i", 0.1483, 0.7943, 0.0673], ["H", "2i", 0.159, 0.6533, 0.2477], ["H", "2i", 0.2469, 0.213, 0.616], ["H", "2i", 0.273, 0.0015, 0.5799], ["H", "2i", 0.3291, 0.575, 0.7696], ["H", "2i", 0.3606, 0.0808, 0.765], ["C", "2i", 0.2577, 0.6825, 0.4342], ["C", "2i", 0.2762, 0.5755, 0.5537], ["C", "2i", 0.4102, 0.994, 0.9391], ["C", "2i", 0.4963, 0.4505, 0.0603], ["O", "2i", 0.0658, 0.7404, 0.1281], ["O", "2i", 0.193, 0.5799, 0.3254], ["O", "2i", 0.228, 0.9094, 0.9324], ["O", "2i", 0.2264, 0.0912, 0.6445], ["O", "2i", 0.2577, 0.4057, 0.5352], ["O", "2i", 0.3019, 0.8475, 0.4451], ["O", "2i", 0.3107, 0.6754, 0.66], ["O", "2i", 0.3295, 0.5026, 0.8512], ["O", "2i", 0.3394, 0.3409, 0.0656], ["O", "2i", 0.4795, 0.0811, 0.851]], "relaxed_in": "r²SCAN+rVV10", "starting_structure": "a measured one from the Crystallography Open Database"}, "values": {"r²SCAN_gap_without_the_coupling_eV": 3.55, "r²SCAN_gap_with_the_coupling_eV": 3.55, "valence_top_at": "zone-boundary point k = (0.5, 0, 0)", "conduction_bottom_at": "zone-boundary point k = (0.5, 0, −0.5)", "valence_spin_splitting_meV": 0, "valence_spin_splitting_coefficient_α_eV_Å": 0, "conduction_spin_splitting_meV": 0, "conduction_spin_splitting_coefficient_α_eV_Å": 0}, "ground_state": {"method": "r²SCAN+rVV10", "program": "dft", "energy_above_hull_meV_per_atom": 53, "magnetic_order": "none"}, "notes_on_the_results": {"notes": ["Without the coupling, neither edge is a threefold level that lies clear of the other bands, so no split-off energy is given.", "The remaining notes are on the crystal's structure and ground state.", "Its volume ends 7% smaller than in the measured structure from which it began."]}, "run_times": {"this_property": ["r²SCAN single point, 2 runs (44 atoms): 9 s (24 k-points) and 16 s (90 k-points) on 16 vCPUs (AMD EPYC).", "r²SCAN single point with band energies, 3 runs (44 atoms, 24 k-points): from 10 s (bands at 15 k-points) to 21 s (bands at 107 k-points) on 16 vCPUs (AMD EPYC), summing to 46 s.", "r²SCAN+SOC single point with band energies (44 atoms, 24 k-points, with a search for the band edges over many further k-points): 36 s on 16 vCPUs (AMD EPYC).", "Together these used 29 vCPU-minutes."]}}